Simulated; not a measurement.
{"formula": "SrCaTi2Ge2O10", "space_group": "P2_1", "property": "elastic stiffness", "method": {"name": "r²SCAN, from the stresses under strains of about 1% with the atoms relaxed, at 0 K", "program": "dft", "known_error": "In our tests of r²SCAN on semiconductors and insulators without moments, the bulk modulus was typically 6% from the measured one (167 crystals), and the shear modulus 4%, mostly too high (57)."}, "notes": ["The constants are the independent ones, in Voigt's notation, with x along a and y in the plane of a and b.", "The first three moduli are a polycrystal's, as Hill's means of Reuss's and Voigt's bounds, and they give the sound speeds and the Debye temperature. The hydrostatic bulk modulus is a single crystal's, in the limit of zero pressure. The minimum conductivity is Cahill's estimate of what vibrations alone would carry in the same solid fully disordered, at high temperature, and isn't the crystal's.", "An elastically stable crystal can still have unstable vibrations.", "The remaining notes are on the crystal's structure and ground state.", "In a wide-gap oxide of Ti, V, Nb, Ta, Mo or W, the gap in r²SCAN is typically 0 to 15% below the measured edge of absorption, by our tests."], "caution": "Some of these results are doubtful; see the notes after them.", "structure": {"cell": {"a": 6.735, "b": 8.977, "c": 7.19, "beta": 113.66}, "sites": [["Sr", "2a", 0.248, 0, 0.0056], ["Ca", "2a", 0.2493, 0.3458, 0.5018], ["Ti", "2a", 0.2441, 0.6729, 0.7568], ["Ti", "2a", 0.2561, 0.6686, 0.2636], ["Ge", "2a", 0.2511, 0.356, 0.001], ["Ge", "2a", 0.2507, 0.9876, 0.5023], ["O", "2a", 0.05, 0.2383, 0.8344], ["O", "2a", 0.0655, 0.1117, 0.3301], ["O", "2a", 0.1388, 0.8773, 0.6378], ["O", "2a", 0.1596, 0.4618, 0.1558], ["O", "2a", 0.25, 0.604, 0.5], ["O", "2a", 0.2499, 0.7288, 0.9998], ["O", "2a", 0.3424, 0.4627, 0.8467], ["O", "2a", 0.3625, 0.876, 0.3674], ["O", "2a", 0.4363, 0.1136, 0.6704], ["O", "2a", 0.4502, 0.2372, 0.167]], "relaxed_in": "r²SCAN", "starting_structure": "a calculated one from the Materials Project"}, "values": {"bulk_modulus_GPa": 115, "shear_modulus_GPa": 49.3, "young_modulus_GPa": 130, "poisson_ratio": 0.31, "elastically_stable": true, "elastic_constants_GPa": {"C11": 191, "C12": 72.6, "C13": 62.9, "C22": 271, "C23": 76.6, "C33": 204, "C44": 32.8, "C55": 77.9, "C66": 55.3, "C15": 47.9, "C25": 11.4, "C35": 5.4, "C46": 30.1}, "density_g_per_cm3": 4.41, "hydrostatic_bulk_modulus_GPa": 109, "bulk_modulus_bounds_GPa": [109, 121], "shear_modulus_bounds_GPa": [35.2, 63.4], "universal_anisotropy_index": 4.1, "bulk_over_shear_modulus": 2.34, "young_moduli_along_x_y_z_GPa": [136, 228, 171], "linear_compressibilities_along_x_y_z_per_TPa": [4.37, 1.82, 2.95], "longitudinal_sound_speed_km_per_s": 6.41, "transverse_sound_speed_km_per_s": 3.34, "mean_sound_speed_km_per_s": 3.74, "debye_temperature_K": 481, "minimum_lattice_thermal_conductivity_W_per_m_K": 1.4}, "ground_state": {"method": "r²SCAN", "program": "dft", "energy_above_hull_meV_per_atom": 0, "magnetic_order": "none"}, "notes_on_the_results": {"notes": ["The crystal is so anisotropic that its polycrystal's shear modulus, and what follows from that, is only a rough guide."]}, "run_times": {"this_property": ["r²SCAN relaxation in a fixed cell for the elastic constants, 9 runs (32 atoms, 48 k-points): from 24 s (1 step) to 1.8 min (7 steps) on 16 vCPUs, summing to 10 min."]}}